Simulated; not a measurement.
{"formula": "SrPt2P", "space_group": "P6_222", "property": "relaxed structure and formation energy", "method": {"name": "r²SCAN", "program": "our DFT code", "known_error": "On compounds other than oxides and halides in our tests, it missed measured formation enthalpies by 0.06 eV per atom and volumes by 1.6% on average. Its competing phases and elements may have used any of our builds. Put on one zero, their energies agreed within 0.13 meV per atom in nine of ten, but about one magnetic run in fifty ended in another state."}, "notes": ["A learned potential took the relaxation's first steps, and DFT finished it. No distortion of lower symmetry was looked for, except any that an order of spins or orbitals brings, so the crystal may be unstable against one.", "The values with spin–orbit coupling rest on a further run, with no atom moved. All the others leave it out. In our tests on six compounds, our DFT code and VASP differed by 0.01 eV per atom on average in the coupling's effect on the formation energy.", "The hull is built from a list of measured and predicted phases of these elements, in the same method. Most of those were relaxed by a learned potential and then loosely by DFT, which in a few left the potential's cell as it was.", "In our tests the cohesive energies of 22 transition metals missed by 0.4 eV per atom on average, and a compound carries its elements' errors in proportion.", "The states at the Fermi level are averaged over about 0.1 eV.", "The formation energy is relative to fcc Sr (ferromagnetic in r²SCAN, unlike the real metal; the moments lower that metal by about 8 meV per Sr atom), fcc Pt and black P (measured enthalpies usually start from red P or else from white P, which lies higher).", "Our list of phases has no other structure of this formula, so none was compared."], "values": {"formation_energy_eV_per_atom": -1.055, "energy_above_hull_meV_per_atom": 4, "cohesive_energy_eV_per_atom": 5.19, "band_gap_eV": 0.0, "states_at_fermi_level_per_eV_per_atom": 0.41, "unenhanced_sommerfeld_coefficient_mJ_per_K2_per_mol_of_atoms": 0.97, "density_g_per_cm3": 10.64, "volume_Å3_per_atom": 19.85, "magnetic_order": "none", "formation_energy_with_spin_orbit_eV_per_atom": -1.028, "band_gap_with_spin_orbit_eV": 0.0, "states_at_fermi_level_with_spin_orbit_per_eV_per_atom": 0.38, "dimensions_of_bonding": 3, "is_polar": false, "nearest_neighbours_Å": {"Pt–P": 2.31, "Sr–Pt": 3.16}, "neighbours": {"Sr": "8 Pt (4 at 3.16 and 4 at 3.35 Å), 4 P at 3.28 Å and 4 Sr at 3.92 Å [2 more P at 3.73 Å]", "Pt": "2 P at 2.31 Å (116° apart), 3 Pt (1 at 2.82 and 2 at 2.86 Å) and 4 Sr (2 at 3.16 and 2 at 3.35 Å)", "P": "4 Pt at 2.31 Å and 4 Sr at 3.28 Å"}, "lowest_mixture_of_other_formulas": [{"formula": "SrPt3P", "space_group": "P4/nmm", "share_of_atoms": 0.625, "formation_energy_eV_per_atom": -0.937, "structure_is_from": "our own calculations"}, {"formula": "SrPtP", "space_group": "P2_13", "share_of_atoms": 0.375, "formation_energy_eV_per_atom": -1.261, "structure_is_by_analogy": true}], "energy_above_that_mixture_meV_per_atom": 4}, "structure": {"cell": {"a": 6.071, "c": 7.462}, "sites": [["Sr", "3c", 0.5, 0, 0], ["Pt", "6i", 0.1341, 0.2682, 0], ["P", "3d", 0.5, 0, 0.5]], "relaxed_in": "r²SCAN", "before_relaxation": {"source": "a calculated one, made by putting other elements into a structure from the Materials Project or the Crystallography Open Database and relaxing it with the learned potential PET-OMat", "space_group": "P6_222", "cell": {"a": 6.095, "c": 7.509}, "sites": [["Sr", "3c", 0.5, 0, 0], ["Pt", "6i", 0.1331, 0.2662, 0], ["P", "3d", 0.5, 0, 0.5]]}}, "notes_on_the_results": {"notes": ["Through its 4 P, Sr shares corners with 12 Sr (Sr–P–Sr 73 to 135°). That count leaves out Pt.", "No lower state came from starting with parallel spins."]}, "run_times": {"relaxation_and_ground_state": ["Our DFT code, r²SCAN single point, 5 runs (12 atoms): from 15 s (48 k-points, spin-polarised) to 26 s (448 k-points) on 4 vCPUs (AMD EPYC), summing to 1.7 min.", "Our DFT code, r²SCAN relaxation (12 atoms, 180 k-points, 4 steps): 9 s on 16 vCPUs (AMD EPYC).", "Our DFT code, r²SCAN single point with band energies (12 atoms, 294 k-points, bands at 104 k-points): 16 s on 16 vCPUs (AMD EPYC).", "Our DFT code, r²SCAN single point with density of states (12 atoms, 100 k-points, 800-point k-mesh for the density of states): 32 s on 4 vCPUs (AMD EPYC).", "Our DFT code, r²SCAN+SOC single point with density of states (12 atoms, 100 k-points, 800-point k-mesh for the density of states): 31 s on 16 vCPUs (AMD EPYC).", "Together these used 24 vCPU-minutes."]}}